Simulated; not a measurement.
{"formula": "C10H12N6O2", "space_group": "P2_1/c", "property": "effective masses", "method": {"name": "r²SCAN+rVV10 without spin–orbit coupling or phonons, as the bare bands' conductivity masses, averaged over each edge's carriers at 300 K", "program": "The DFT code and BoltzTraP2 26.3.1"}, "notes": ["A carrier's mass is the harmonic mean over directions.", "The distance to the next band is the least at one k-point, among the states within 0.1 eV of the edge.", "Coordinates of k are in the reciprocal axes of the conventional cell.", "The remaining notes are on the crystal's structure and ground state.", "In a crystal of molecules, the gap in r²SCAN+rVV10 was typically 35 to 45% narrower than by G₀W₀ in our tests."], "caution": "The crystal's structure or ground state is in some doubt; see the notes after the results.", "values": {"electron_mass_mₑ": 5.4, "electron_masses_by_direction_mₑ": {"along a": 2.4, "normal to the ab plane": 8.0, "along b": 50}, "electron_density_of_states_mass_mₑ": 6.4, "effective_density_of_conduction_states_at_300_K_per_cm3": 4e+20, "conduction_bottom_at": "zone-boundary point k = (0.5, 0, −0.5)", "distance_to_the_next_conduction_band_eV": 0.0, "hole_mass_mₑ": 4.0, "hole_masses_by_direction_mₑ": {"along a": 1.5, "along b": 16, "normal to the ab plane": 39}, "hole_density_of_states_mass_mₑ": 5.5, "effective_density_of_valence_states_at_300_K_per_cm3": 3.2e+20, "valence_top_at": "Γ", "distance_to_the_next_valence_band_eV": 0.0}, "structure": {"cell": {"a": 3.45, "b": 15.65, "c": 10.023, "beta": 100.73}, "sites": [["C", "4e", 0.0575, 0.1532, 0.2216], ["C", "4e", 0.3056, 0.2306, 0.3955], ["C", "4e", 0.3903, 0.0733, 0.4273], ["C", "4e", 0.3839, 0.0718, 0.5656], ["C", "4e", 0.5067, 0.0023, 0.3616], ["H", "4e", -0.1427, 0.0484, 0.9342], ["H", "4e", 0.0241, 0.5977, 0.3416], ["H", "4e", 0.0917, 0.111, 0.8586], ["H", "4e", 0.2849, 0.1268, 0.6157], ["H", "4e", 0.5227, 0.0047, 0.2549], ["H", "4e", 0.4657, 0.2486, 0.4949], ["O", "4e", 0.1134, 0.057, 0.9104], ["N", "4e", 0.0261, 0.7328, 0.3114], ["N", "4e", 0.134, 0.2181, 0.7994], ["N", "4e", 0.2654, 0.1481, 0.3516]], "relaxed_in": "r²SCAN+rVV10", "starting_structure": "a measured one from the Crystallography Open Database"}, "ground_state": {"method": "r²SCAN+rVV10", "program": "dft", "energy_above_hull_meV_per_atom": 233, "magnetic_order": "none"}, "notes_on_the_results": {"notes": ["Two bands meet at the conduction bottom, to within 5 meV.", "The remaining notes are on the crystal's structure and ground state.", "The crystal's relaxation moved far from the starting structure.", "Its cell's a ends 7% shorter than in the measured structure from which it began. The calculation leaves out thermal and zero-point expansion."], "on_the_method": {"known_error": "We have no test on crystals of molecules or on bands as narrow as its electrons' and holes', whose masses depend strongly on the functional, and whose real carriers often hop as small polarons."}}, "run_times": {"this_property": ["r²SCAN+rVV10 single point with band energies, 6 runs (60 atoms, 20 k-points): from 5 s (bands at 1 k-point) to 43 s (bands at 320 k-points) on 16 vCPUs (AMD EPYC), summing to 2.3 min.", "BoltzTraP2, band interpolation and Boltzmann transport (60 atoms, 6 bands, 272 irreducible k-points): 3 s on 4 vCPUs (Intel Xeon).", "Together these used 36 vCPU-minutes."]}}